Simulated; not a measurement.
{"formula": "Ag2SiS3", "space_group": "P2_1/c", "property": "band gap under pressure", "method": {"name": "r²SCAN, from cells of slightly less and more volume with the shape and atoms relaxed, at 0 K", "program": "dft", "known_error": "In our tests of r²SCAN on nine mostly stiff crystals without moments, the gap's dE/d ln V was on average 1.0 eV from the measured one and its dE/dP 7 meV per GPa, though a soft crystal's error per GPa can be many times that."}, "notes": ["The remaining notes are on the crystal's structure and ground state.", "r²SCAN puts Cu's and Ag's filled d levels too high, so such a compound's gap is typically 0.6 to 1.1 eV too narrow, and can close."], "caution": "Some of these results are doubtful; see the notes after them.", "structure": {"cell": {"a": 6.642, "b": 6.657, "c": 13.241, "beta": 118.19}, "sites": [["Ag", "4e", 0.0089, 0.1092, 0.3931], ["Ag", "4e", 0.2559, 0.5299, 0.7522], ["Si", "4e", 0.3447, 0.6547, 0.4995], ["S", "4e", 0.0589, 0.7499, 0.3485], ["S", "4e", 0.3478, 0.1705, 0.0199], ["S", "4e", 0.391, 0.7035, 0.1501]], "relaxed_in": "r²SCAN", "starting_structure": "a calculated one from the Materials Project"}, "values": {"gap_slope_with_pressure_meV_per_GPa": 20.3, "gap_slope_with_log_volume_eV": -0.84, "least_direct_gap_slope_with_log_volume_eV": -0.78, "hydrostatic_bulk_modulus_GPa": 41.2}, "ground_state": {"method": "r²SCAN", "program": "dft", "energy_above_hull_meV_per_atom": 3, "band_gap_eV": 1.85, "magnetic_order": "none"}, "notes_on_the_results": {"notes": ["With 2% less and more volume (steps of 0.02 in ln V), and the shape and atoms relaxed, the pressure changes by +0.87 and −0.78 GPa, which is a bulk modulus of 41.2 GPa. Each 1% of volume changes a by 0.34%, b by 0.23% and c by 0.51%, and the angles too.", "The r²SCAN gap changes by +18 meV when squeezed and by −15 meV when stretched, so dE/d ln V is −0.84 eV and dE/dP is 20.3 meV per GPa.", "The least direct gap changes by +16 meV when squeezed and by −15 meV when stretched, so its dE/d ln V is −0.78 eV and its dE/dP is 19.0 meV per GPa.", "A slope of under 1 eV in the volume is within the method's error, so even its sign is unsure.", "The remaining notes are on the crystal's structure and ground state.", "Learned potentials relaxed some other structures of this formula and put them higher, and DFT didn't calculate them, so one may still be lower."]}, "run_times": {"this_property": ["r²SCAN relaxation in a fixed cell, 7 runs (24 atoms, 72 k-points): from 44 s (5 steps) to 1.8 min (8 steps) on 16 vCPUs, summing to 7.5 min.", "r²SCAN single point with band energies, 3 runs (24 atoms, 18 k-points, bands at 38 k-points): 10 to 17 s each on 16 vCPUs, summing to 37 s.", "Together these used 2.2 vCPU-hours."]}}